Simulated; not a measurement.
{"series": "SiH4* + Cl* → SiH3* + HCl* on MnP-type RhSi(011)", "what_changes": "the layer that covers the face", "about": "These values are gathered from the members' own records, and the series may have further members that aren't given here. A pair of members is compared in the methods that have both. The methods disagree on it if two put it in opposite orders, each by more than any stated margin, and it's otherwise too close to tell if one is within that margin. Signs are counted likewise. A percentage is null where the mean size is within the margin. Agreement between methods doesn't show that they're right.", "quantities": [{"quantity": "the top above the reactants, in eV", "methods_and_checks": ["Plane-wave PAW DFT. rev-vdW-DF2 made the structures and vibrations, from starts that learned potentials proposed, and r²SCAN+rVV10, optB88-vdW and RPBE are single points on those structures. optB88-vdW is close kin to rev-vdW-DF2, so their agreement shows little. RPBE has no dispersion, so it binds large fragments too weakly, to the slab and to each other. A star marks what is adsorbed. Energies are electronic, with no zero-point energy unless they say so. PET-MAD ran with D3 dispersion. A covered cell keeps its whole layer, and no barrier to getting through that is counted. Against 15 barriers of small molecules on Ru, Rh, Ir and NiAl, derived from measurements (three are those of functionals that match molecular beams, one of them RPBE), the mean absolute error was 0.41 eV (46% of the mean size) in rev-vdW-DF2, 0.50 (55%) in r²SCAN+rVV10, 0.35 (39%) in optB88-vdW and 0.16 (18%) in RPBE. On average rev-vdW-DF2 put the 7 from the gas 0.56 eV (77%) too low, the 5 splittings on the surface 0.29 eV (31%) too low and the 3 recombinations 0.28 eV (22%) too high. In rev-vdW-DF2, 29 differences between them of over 0.2 eV (0.87 on average) were 58% off, and 86% had the right sign. So rev-vdW-DF2 missed our pass mark (0.2 eV and 25%, with differences under 50% off and 85% right in sign). RPBE met it. Trends between faces are barely tested. No measured case had a halogen, a precursor or a large ligand, or was on Mo or a silicide. That check is of clean faces. Among spectators only two values were checked, water's binding among O on Ru and CO's barrier to burning among O on Rh (with 0.44 of a layer, against the measured 0.5), and the mean absolute error was 0.18 eV (20% of the mean size) in rev-vdW-DF2, 0.33 (37%) in r²SCAN+rVV10, 0.18 (21%) in optB88-vdW and 0.27 (30%) in RPBE. These are too few for a pass."], "members": [{"member": "none", "r²SCAN+rVV10": 1.61, "optB88-vdW": 1.53, "RPBE": 1.44}, {"member": "Cl*, 14 in the cell, or 8.8 a nm²", "note": "Its own record lists doubts.", "rev-vdW-DF2": 0.9, "r²SCAN+rVV10": 0.87, "optB88-vdW": 1.21, "RPBE": 1.59}]}]}